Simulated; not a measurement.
{"formula": "Ba6Te5Se", "space_group": "C2/m", "property": "lattice thermal conductivity", "of": {"temperature_K": 300}, "method": {"name": "the phonons' Boltzmann equation with three-phonon, four-phonon and isotope scattering, and wave-like tunnelling between branches, on forces from r²SCAN+rVV10", "program": "The DFT code, phono3py 4.13 and FourPhonon 1.3, with our own scripts for the force constants", "known_error": "In our test of r²SCAN near 300 K on 44 crystals that are bonded in three dimensions, it lay typically 13% above single crystals' measured values and 50% above polycrystals', and one in ten was off by a factor of 2."}, "notes": ["Te and Se are ordered here on sites with like surroundings, over which a real sample may mix them at random. The conductivity is the ordered model's. Scattering by disorder is left out, so the disordered alloy's may be several times lower, above all where it mixes unlike masses.", "The conductivity is a mean over directions, for the perfect lattice as it is at 0 K, whether or not that survives to this temperature.", "The force constants were fitted to the forces in 118 randomly displaced supercells, with Born charges found by perturbation theory with r²SCAN.", "The strongest bonds set the cubic forces' share, which says little of a loosely held atom.", "The carriers' medians are weighted by the heat that each mode carries, and that of the free path needn't be the product of the other two. These medians follow whichever modes still carry the heat, so more scattering can raise them.", "Branches are counted from the lowest at each wavevector.", "The phonons' mesh has 810 wavevectors, and a listed mode's share of the heat is that of all its equivalent wavevectors together. The modes nearest Γ also stand for the longer waves that the mesh misses, so their shares, and those of the lowest frequencies, depend on the mesh.", "Tunnelling between branches is in the conductivity, and is left out of the shares of the heat and of the medians.", "This cell is nearly made up of copies of a smaller one, whose branches it folds together, so tunnelling's share isn't settled. In our test, on structures that a learned potential relaxed and with its forces, practically pure MgO, Si and AlN in cells of 16 to 64 atoms got 11 to 25% less conductivity than in their own cells, and up to 22% of it counted as tunnelling, against under 1%.", "An element's sites are numbered in the order in which the structure lists them.", "Wavevectors q are in the reciprocal axes of the conventional cell. After ≡ comes the shortest equivalent one.", "The values leave out spin–orbit coupling.", "The remaining notes are on the crystal's structure and ground state.", "The gap in r²SCAN+rVV10 is typically 20 to 30% too narrow, by our tests.", "With spin–orbit coupling a gap in r²SCAN+rVV10 is usually too narrow, so it needn't be nearer the real one than the gap without."], "structure": {"cell": {"a": 8.513, "b": 14.741, "c": 8.51, "beta": 109.49}, "sites": [["Ba", "4i", 0.2583, 0, 0.745], ["Ba", "8j", 0.2434, 0.3381, 0.7448], ["Te", "2a", 0, 0, 0], ["Te", "4g", 0, 0.3308, 0], ["Te", "4h", 0, 0.1664, 0.5], ["Se", "2d", 0, 0.5, 0.5]], "relaxed_in": "r²SCAN+rVV10", "starting_structure": "a calculated one from the Alexandria database"}, "values": {"conductivity_W_per_m_K": 4.8, "conductivity_by_axis_W_per_m_K": {"a": 5.0, "b": 4.4, "c": 5.0}, "principal_conductivities_W_per_m_K": [4.4, 4.7, 5.2], "isotopically_pure_conductivity_W_per_m_K": 4.8, "conductivity_in_100_nm_grains_W_per_m_K": 3.3, "conductivity_by_axis_within_one_100_nm_grain_W_per_m_K": {"a": 3.5, "b": 3.0, "c": 3.5}, "frequency_below_which_heat_is_carried_in_100_nm_grains_cm-1": {"50%": 50, "90%": 85}, "percent_of_heat_by_the_lowest_three_branches_in_100_nm_grains": 43, "lattice_thermal_diffusivity_mm2_per_s": 4.9, "isochoric_heat_capacity_MJ_per_m3_K": 0.97, "heat_carriers": {"median_free_path_nm": 31, "median_speed_km_per_s": 1.6, "median_lifetime_ps": 17, "percent_of_heat_capacity_that_carries_half_the_heat": 5.1}, "frequency_below_which_heat_is_carried_cm-1": {"50%": 43, "90%": 79}, "percent_of_heat_by_frequency_cm-1": {"0 to 10": 4, "10 to 20": 13, "20 to 30": 14, "30 to 40": 14, "40 to 50": 16, "50 to 60": 13, "60 to 70": 8, "70 to 80": 8, "80 to 90": 4, "over 90": 5}, "percent_of_heat_by_branch": {"1": 26, "2": 16, "3": 14, "4": 4, "5": 5, "6": 4, "7 to 36": 32}, "modes_that_carry_the_most_heat": [{"branch": 1, "at": "q = (0, 1/5, 0)", "equivalent_wavevectors": 2, "frequency_cm-1": 7, "speed_km_per_s": 1.6, "lifetime_ps": 740, "percent_of_heat": 1.6}, {"branch": 3, "at": "q = (1/9, 0, 0)", "equivalent_wavevectors": 2, "frequency_cm-1": 14, "speed_km_per_s": 3.1, "lifetime_ps": 150, "percent_of_heat": 1.2}, {"branch": 3, "at": "q = (0, 0, 1/9)", "equivalent_wavevectors": 2, "frequency_cm-1": 14, "speed_km_per_s": 3.1, "lifetime_ps": 140, "percent_of_heat": 1.2}, {"branch": 1, "at": "q = (1/9, 1/5, 0)", "equivalent_wavevectors": 4, "frequency_cm-1": 10, "speed_km_per_s": 1.7, "lifetime_ps": 280, "percent_of_heat": 1.1}, {"branch": 2, "at": "q = (1/9, 0, −1/9)", "equivalent_wavevectors": 2, "frequency_cm-1": 8, "speed_km_per_s": 1.5, "lifetime_ps": 560, "percent_of_heat": 1.1}, {"branch": 1, "at": "q = (1/9, 0, −1/9)", "equivalent_wavevectors": 2, "frequency_cm-1": 8, "speed_km_per_s": 1.5, "lifetime_ps": 560, "percent_of_heat": 1.1}, {"branch": 1, "at": "q = (0, 1/5, 1/9)", "equivalent_wavevectors": 4, "frequency_cm-1": 10, "speed_km_per_s": 1.6, "lifetime_ps": 280, "percent_of_heat": 1.1}, {"branch": 1, "at": "q = (1/9, 1/5, 1/9)", "equivalent_wavevectors": 4, "frequency_cm-1": 13, "speed_km_per_s": 1.5, "lifetime_ps": 260, "percent_of_heat": 0.7}], "heat_capacity_weighted_anharmonic_linewidth_percent_of_frequency": 0.98, "cubic_forces_at_classical_thermal_displacements_percent_of_harmonic": 20, "four_phonon_percent_of_heat_carrying_phonons_scattering": 14, "tunnelling_percent_of_conductivity": null}, "ground_state": {"method": "r²SCAN+rVV10", "program": "dft", "energy_above_hull_meV_per_atom": 9, "magnetic_order": "none"}, "notes_on_the_results": {"notes": ["The direction of the lowest principal value lies along b.", "The conductivity would be 24% higher without four-phonon scattering, and 2% lower in the relaxation-time approximation.", "Our own correction for the longest sound waves, which phono3py's mesh samples poorly, gives 5% of the conductivity.", "The grains' walls are taken to scatter every phonon. The conductivity in grains includes 0.27 W/(m K) of tunnelling, which was calculated again with the walls' scattering added to the modes' widths. The values by axis within one grain include tunnelling.", "Tunnelling isn't calculated again for the mean values without four-phonon scattering and with one isotope of each element, but is held at 0.26 W/(m K).", "By the fitted force constants, the lowest optical mode at Γ is 57 cm⁻¹, with 55% of its kinetic energy on Ba (48% on Ba2) and 45% on Te (23% on Te2 and 22% on Te3); and the lowest mode of the waves that double the cell, at the zone-boundary point q = (1, 0, 0) ≡ (0, 1, 0), is 34 cm⁻¹, with 50% of its kinetic energy on Ba (50% on Ba2) and 50% on Te (25% on Te2 and 25% on Te3). Under 40 cm⁻¹ the fit can be off by tens of cm⁻¹, and can hide a weak instability. A mode can be low because its atoms are heavy, so these shares needn't show which atom is held most loosely.", "A separate calculation of its harmonic spectrum, by frozen waves, found no imaginary mode at its own wavevectors."]}, "run_times": {"this_property": ["Drawing of randomly displaced supercells: 2 s on 4 vCPUs (AMD EPYC).", "r²SCAN+rVV10 single point, 122 runs: from 7 s (36 atoms, 4 k-points) to 53 s (60 atoms, 12 k-points) on 16 vCPUs, summing to 34 min.", "r²SCAN DFPT permittivity and Born charges with their ground state (12 atoms, 36 k-points, further k-points of its own for the field's response): 55 s on 16 vCPUs (AMD EPYC).", "phono3py and FourPhonon, phonon Boltzmann transport with three-phonon scattering and randomly sampled four-phonon processes, after a fit of force constants to given forces (12 atoms, 810 three-phonon q-points): 6.3 min on 16 vCPUs (AMD EPYC).", "Together these used 11 vCPU-hours."]}}